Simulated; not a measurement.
{"formula": "MgHg2Te3", "space_group": "Cmc2_1", "property": "Seebeck coefficient against doping and temperature", "of": {"carriers": "electrons"}, "method": {"name": "Boltzmann equation at a constant relaxation time, on r²SCAN's bands with spin–orbit coupling and without rVV10", "program": "The DFT code and BoltzTraP2 26.3.1", "known_error": "In our tests on 18 doped crystals with gaps under 1 eV in r²SCAN, it missed 76 measured coefficients by 24 μV/K in the median, and nine in ten by under 100."}, "notes": ["BoltzTraP2 interpolated the bands from 115 k-points that symmetry leaves distinct, and misses further points near the edges by about 1 meV.", "The undoped values hang on the gap, and the coefficient above all on the assumption that electrons and holes have the same relaxation time. At 300 and 600 K they hold only for a perfect crystal, since a real one's defects can outnumber so few carriers. At 300 K the coefficient can be tens of μV/K off, since the sums count no state over 18 kT from the Fermi level.", "Each mass is that of one parabolic band with as many electrons and the same conductivity or Seebeck coefficient. Those are of the electrons alone, and count the undoped crystal's own among them.", "The values without an axis are for grains of all orientations side by side.", "While one sign of carrier conducts, the coefficient depends on how the relaxation time changes with energy, and not on its length. The second set of values has scattering in proportion to the density of states, which in doped crystals missed measurements by more, nearly always falling short, and sometimes had the wrong sign.", "The highest power factor is sought among the dopings of 10¹⁷ to 10²¹ per cm³ that give the coefficient the carriers' own sign, and leave the Fermi level within 0.5 eV of the gap.", "Doping only moves the Fermi level in the static crystal's bands, which is crude at 10²¹ per cm³. Phonon drag and polarons are left out, and whether the crystal can be so doped or so heated isn't calculated.", "The remaining notes are on the crystal's structure and ground state.", "Without spin–orbit coupling, a narrow gap in r²SCAN+rVV10 of a compound of Sb, Te, Hg or Tl can be too wide as well as too narrow.", "With spin–orbit coupling a gap in r²SCAN+rVV10 is usually too narrow, so it needn't be nearer the real one than the gap without."], "caution": "Some of these results are doubtful; see the notes after them.", "structure": {"cell": {"a": 13.738, "b": 7.936, "c": 7.547}, "sites": [["Mg", "4a", 0, 0.1654, 0], ["Hg", "8b", 0.167, 0.3314, 0.4991], ["Te", "4a", 0, 0.1616, 0.3684], ["Te", "8b", 0.1642, 0.3326, 0.8743]], "relaxed_in": "r²SCAN+rVV10", "starting_structure": "a calculated one from the Open Quantum Materials Database"}, "values": {"net_doping_per_cm3": [1e+18, 1e+19, 1e+20, 1e+21], "seebeck_coefficient_microvolt_per_K": {"300 K": [-170, -56, null, null], "600 K": [-262, -108, null, null], "900 K": [-276, -154, null, null]}, "seebeck_coefficient_with_scattering_by_density_of_states_microvolt_per_K": {"300 K": [-117, -18, null, null], "600 K": [-194, -47, null, null], "900 K": [-228, -79, null, null]}, "seebeck_coefficient_by_axis_microvolt_per_K": {"a": {"300 K": [-170, -55, null, null], "600 K": [-261, -107, null, null], "900 K": [-272, -152, null, null]}, "b": {"300 K": [-170, -55, null, null], "600 K": [-261, -108, null, null], "900 K": [-272, -153, null, null]}, "c": {"300 K": [-171, -57, null, null], "600 K": [-263, -110, null, null], "900 K": [-281, -155, null, null]}}, "conductivity_over_relaxation_time_1e18_per_ohm_m_s": {"300 K": [0.33, 2.5, null, null], "600 K": [0.28, 2.3, null, null], "900 K": [0.31, 2.1, null, null]}, "conductivity_over_relaxation_time_by_axis_1e18_per_ohm_m_s": {"a": {"300 K": [0.31, 2.3, null, null], "600 K": [0.27, 2.2, null, null], "900 K": [0.29, 2.0, null, null]}, "b": {"300 K": [0.32, 2.4, null, null], "600 K": [0.28, 2.2, null, null], "900 K": [0.3, 2.0, null, null]}, "c": {"300 K": [0.35, 2.7, null, null], "600 K": [0.31, 2.5, null, null], "900 K": [0.34, 2.3, null, null]}}, "undoped_seebeck_coefficient_microvolt_per_K": {"300 K": -706, "600 K": -362, "900 K": -239}, "undoped_seebeck_coefficient_with_scattering_by_density_of_states_microvolt_per_K": {"300 K": -890, "600 K": -440, "900 K": -288}, "undoped_seebeck_coefficient_by_axis_microvolt_per_K": {"a": {"300 K": -657, "600 K": -346, "900 K": -230}, "b": {"300 K": -650, "600 K": -345, "900 K": -229}, "c": {"300 K": -808, "600 K": -390, "900 K": -256}}, "undoped_conductivity_over_relaxation_time_1e18_per_ohm_m_s": {"300 K": 3.2e-05, "600 K": 0.016, "900 K": 0.16}, "undoped_conductivity_over_relaxation_time_by_axis_1e18_per_ohm_m_s": {"a": {"300 K": 3.1e-05, "600 K": 0.016, "900 K": 0.16}, "b": {"300 K": 3.2e-05, "600 K": 0.016, "900 K": 0.16}, "c": {"300 K": 3.2e-05, "600 K": 0.017, "900 K": 0.17}}, "undoped_carriers_of_each_sign_per_cm3": {"300 K": 80000000000000.0, "600 K": 5e+16, "900 K": 5.8e+17}, "fermi_level_above_the_conduction_band_bottom_eV": {"300 K": [0.03, 0.19, null, null], "600 K": [-0.02, 0.17, null, null], "900 K": [-0.07, 0.13, null, null]}, "conductivity_mass_in_electron_masses": {"300 K": [0.085, 0.11, null, null], "600 K": [0.099, 0.12, null, null], "900 K": [0.12, 0.14, null, null]}, "seebeck_mass_in_electron_masses": {"300 K": [0.074, 0.088, null, null], "600 K": [0.081, 0.092, null, null], "900 K": [0.089, 0.098, null, null]}, "highest_power_factor_over_relaxation_time_1e10_W_per_m_K2_s": {"300 K": 0.99, "600 K": 2.7, "900 K": 5.0}, "doping_at_that_power_factor_per_cm3": {"300 K": 2e+18, "600 K": 7e+18, "900 K": 2e+19}, "seebeck_coefficient_at_that_power_factor_microvolt_per_K": {"300 K": -137, "600 K": -130, "900 K": -128}, "gap_of_these_bands_eV": 0.53}, "ground_state": {"method": "r²SCAN+rVV10", "program": "dft", "energy_above_hull_meV_per_atom": 18, "magnetic_order": "none"}, "notes_on_the_results": {"notes": ["The undoped crystal's own electrons and holes change the coefficient by 10 μV/K or more up to 10¹⁸ per cm³ at 900 K, and the second set's often at heavier doping and lower temperature too. Those values hang on the gap, and on giving electrons and holes the same relaxation time. r²SCAN usually makes a gap too narrow. HSE06 gives these bands a gap of 0.83 eV.", "The bands have a gap of 0.53 eV, against a gap of 0.78 eV without spin–orbit coupling.", "Within 0.3 eV of their bottom, the conduction bands have minima at Γ (one valley).", "A null Seebeck coefficient at one doping is where the Fermi level would lie over 0.5 eV beyond the gap, which wasn't calculated."]}, "run_times": {"this_property": ["r²SCAN single point, 2 runs (12 atoms): 13 s (3×3×3 k-mesh) and 30 s (90 k-points) on 4 vCPUs (AMD EPYC).", "r²SCAN single point with band energies (12 atoms, 60 k-points, bands at 70 k-points): 19 s on 16 vCPUs (AMD EPYC).", "r²SCAN single point with band energies (12 atoms, 60 k-points, bands at 4 k-points): 24 s on 4 vCPUs (AMD EPYC).", "r²SCAN+SOC single point with band energies, 4 runs (12 atoms, 48 k-points): from 35 s (bands at 25 k-points) to 75 s (bands at 59 k-points) on 16 vCPUs (AMD EPYC), summing to 3.1 min.", "BoltzTraP2, band interpolation and Boltzmann transport (12 atoms, 12 bands, 115 irreducible k-points): 7 s on 4 vCPUs (AMD EPYC).", "BoltzTraP2, band interpolation and search for valleys (12 atoms, 12 bands, 115 irreducible k-points): 5 s on 4 vCPUs (AMD EPYC).", "Together these used 60 vCPU-minutes."]}}